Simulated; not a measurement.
{"formula": "La2Au3Zn4In", "space_group": "P-4m2", "property": "Bader charges", "method": {"name": "r²SCAN, with Bader's analysis of the density", "program": "our DFT code", "known_error": "In our tests on over 100 crystals, our DFT code's and VASP's mean charges of an element differed by 0.01 e in the median, and by about 0.3 e at most, in perchlorates, where our DFT code's match a calculation with all the electrons."}, "notes": ["Sites are numbered by element in the order of the structure's list, and are given only where an element's atoms differ by 0.05 e or more.", "A Bader charge is not an oxidation state: in a salt it's usually smaller, and in an alloy it also counts how the atoms share the space.", "Our own script averages the atoms' charges, and gives any maximum of the density on a bond between two like atoms of a non-metal or metalloid to those atoms.", "Electrons between the atoms, as in an electride, count as an atom's unless the density has a maximum there.", "The values leave out spin–orbit coupling."], "values": {"mean_charges_e": {"La": 1.63, "Au": -1.2, "Zn": 0.08, "In": 0.0}, "charges_of_unlike_sites_e": {"Au1": -1.07, "Au2": -1.27, "Zn1": 0.22, "Zn2": 0.21, "Zn3": -0.05}, "mean_basin_volumes_Å3": {"La": 23.0, "Au": 26.5, "Zn": 15.9, "In": 22.1}}, "structure": {"cell": {"a": 4.352, "c": 11.136}, "sites": [["La", "2g", 0, 0.5, 0.2579], ["Au", "1a", 0, 0, 0], ["Au", "2g", 0, 0.5, 0.6307], ["Zn", "1c", 0.5, 0.5, 0.5], ["Zn", "1d", 0, 0, 0.5], ["Zn", "2g", 0, 0.5, 0.8595], ["In", "1b", 0.5, 0.5, 0]], "relaxed_in": "r²SCAN", "starting_structure": "a calculated one from the Alexandria database"}, "ground_state": {"method": "r²SCAN", "program": "our DFT code", "energy_above_hull_meV_per_atom": 15, "magnetic_order": "none"}, "run_times": {"this_property": ["Our DFT code, r²SCAN single point with Bader charges (10 atoms, 384 k-points): 33 s on 4 vCPUs (AMD EPYC)."]}}